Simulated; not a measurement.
{"material": "amorphous SiO₂/largely crystalline HfO₂ with an oxide layer of 75% Ca and 25% Ti", "family": "dipole layers between amorphous silica and largely crystalline hafnia", "design": {"dopant": "Ti", "codopant": "Ca", "share": 75}, "added_cations_1e14_per_cm2": {"Ca": 5.44, "Ti": 1.81}, "method": "Learned potentials made this structure. NEP89 quenched the two films, and PET-MAD relaxed them, and then, with every mass set to 25 u, melted the middle of the stack at 5000 K, held it at 3200 K for 4.5 ps, cooled it to 1400 K in 9 ps and then to 100 K, and relaxed it. r²SCAN at 500 eV (PAW, Γ point, dipole correction) then relaxed it for up to 12 steps, towards 0.12 eV/Å. Atoms tagged 0 stayed where the potentials put them, and those tagged 2 moved as one body. The undoped stacks' and crystalline oxides' values were calculated beforehand in the DFT code, with the same PAW files. A threshold shift is the vacuum step of a blank, which is the same stack with a layer of HfO₂, less this stack's.", "check_against_measurements": "This method missed its check: for six elements, differences between mean shifts were 0.32 V off, where 0.25 was allowed and predicting no change gives 0.44. That supports a large change's direction, and not its size. The other quantities are unchecked. No measured shift was compared for Ca. Measured with Ti alone, in other stacks: about +0.25 V for 1 nm of its oxide (Maeng et al., Applied Physics Letters 96, 082905, 2010).", "limits": "There is no silicon channel, gate metal or fixed charge, and the layer was put at the interface by hand. The potentials have no explicit long-range electrostatics. PET-MAD's energies favour large dipoles more than r²SCAN's do, so it probably exaggerates differences between layers. The slab's free faces can set its gap. The melt's height is fixed by an assumed volume for each oxide, which the added thickness mostly repeats.", "note": "This is one small glass. Its step scatters from glass to glass by 0.6 to 1.2 V, depending on the layer, so only the mean of many is a prediction. A state's shares are as the DFT code divides it among the atoms, and another division would give other shares.", "zero_of_the_shifts": "The blank only adds HfO₂ to HfO₂, which should shift nothing, yet its vacuum step lies 0.26 ± 0.05 V from that of the stack with no layer, for an unknown cause. So the zero of these shifts is unsure by about that much, and those from the blank were mostly more negative than the measured ones.", "threshold_shift_of_all_cells_V": {"mean": -0.563, "standard_error": 0.072, "cells": 128, "mean_from_the_stack_with_no_layer": -0.298}, "r2SCAN": {"vacuum_step_hafnia_less_silica_eV": -0.046, "slab_gap_eV": 3.701, "highest_filled_state_shares": {"O": 0.95, "Si": 0.0, "Hf": 0.05, "Ca": 0.0, "Ti": 0.0}, "lowest_empty_state_shares": {"O": 0.63, "Si": 0.35, "Hf": 0.0, "Ca": 0.02, "Ti": 0.0}, "threshold_shift_V": -1.809, "largest_force_left_eV_per_angstrom": 0.067, "dopants": {"Ca": {"effective_coordination_number": 4.35, "oxygen_bond_angstrom": 2.32, "share_of_its_oxygens_on_Si": 0.48, "share_of_its_oxygens_on_Hf": 0.43}, "Ti": {"effective_coordination_number": 3.84, "oxygen_bond_angstrom": 1.819, "share_of_its_oxygens_on_Si": 0.25, "share_of_its_oxygens_on_Hf": 0.5}}, "Si_O_Si_bridges": 44, "oxygens_on_one_Si": 7, "O_O_bonds": 0}, "structure_from_the_learned_potentials": {"cell_angstrom": [10.5, 10.5, 29.0], "elements": "O O O O O O O O O O Si O O Si O Si O Si Si Si O O Si O Si Si O O O O O O O O O Si Si Si Si O O O O Si Si Si Si O O O O O O Si O Si Si Si O Si Si O O O Si O O O O O O O Hf O O Hf O O O Hf Hf O Hf O Hf Hf Hf Hf O Hf O O Hf O O O Hf Hf Hf O O O O O O O O O O O O Hf Hf O Hf Hf O O O Hf O O Hf O O O O O Hf O O O O O O Hf O O Hf O O O O Hf O O Ca O Ca O O Ca Ti Ti O Ca O O O O Ca Ca", "tags": "000000101001100110010111001110000001011111110011010100101011101010111111111211222211112211212122112222211112221211221211111121212122122122112222111111111111111111", "positions_angstrom": [[5.554, 1.892, 6.361], [6.562, 4.452, 5.853], [10.26, 9.547, 7.798], [0.335, 1.472, 8.917], [4.855, 10.169, 7.725], [3.696, 0.195, 5.385], [6.641, 1.473, 9.699], [0.95, 10.071, 5.472], [1.327, 8.37, 12.412], [6.982, 8.707, 7.826], [5.445, 3.518, 6.655], [0.909, 6.978, 10.192], [4.475, 1.433, 11.962], [2.313, 3.588, 6.289], [0.058, 5.784, 8.064], [4.335, 6.418, 9.695], [10.236, 3.935, 12.379], [0.138, 5.9, 6.449], [1.889, 1.726, 8.521], [4.544, 7.685, 12.543], [4.656, 7.613, 8.63], [2.937, 5.753, 9.072], [0.895, 6.947, 11.816], [7.869, 3.652, 9.79], [2.177, 0.62, 5.845], [10.296, 10.442, 9.127], [5.263, 4.528, 12.783], [2.129, 0.379, 12.094], [8.354, 2.106, 7.471], [8.821, 9.131, 5.768], [3.919, 3.954, 6.197], [5.776, 3.847, 8.245], [0.394, 7.495, 6.1], [2.238, 0.575, 7.453], [6.264, 9.827, 5.585], [5.314, 0.153, 12.696], [7.304, 8.705, 6.213], [2.916, 1.603, 11.449], [1.26, 5.703, 9.249], [9.592, 5.106, 14.53], [8.704, 0.094, 9.773], [5.791, 5.583, 9.908], [4.019, 6.992, 11.164], [1.218, 4.176, 11.7], [7.601, 5.665, 6.295], [6.919, 4.729, 9.049], [7.194, 0.079, 10.407], [4.691, 9.263, 12.191], [7.612, 5.646, 7.918], [1.748, 5.613, 12.264], [9.173, 5.46, 5.848], [10.203, 10.317, 13.067], [2.057, 3.175, 7.836], [10.387, 9.056, 6.256], [0.536, 9.806, 10.402], [5.102, 0.3, 6.241], [6.354, 5.539, 13.307], [5.566, 8.991, 8.591], [0.98, 4.332, 10.099], [0.824, 9.904, 12.031], [7.721, 2.288, 8.83], [7.103, 7.134, 5.758], [6.018, 7.122, 13.007], [1.957, 2.213, 5.422], [9.337, 5.243, 12.979], [1.336, 4.87, 5.939], [6.151, 9.418, 10.026], [7.783, 5.145, 12.489], [2.248, 2.977, 12.037], [9.887, 6.645, 12.351], [2.847, 1.63, 9.83], [6.845, 0.339, 11.979], [4.888, 2.979, 18.101], [9.943, 1.6, 17.917], [8.321, 4.391, 19.707], [1.337, 7.176, 22.083], [8.332, 6.94, 19.944], [8.255, 3.166, 16.174], [8.337, 5.81, 23.559], [10.087, 4.511, 23.188], [4.84, 1.927, 22.086], [4.84, 5.807, 23.555], [10.085, 5.447, 19.494], [8.345, 1.685, 19.964], [1.267, 2.9, 17.918], [8.358, 8.255, 18.235], [6.585, 9.76, 23.185], [6.59, 4.514, 23.186], [10.074, 4.135, 17.835], [6.58, 0.304, 19.455], [6.586, 8.287, 21.793], [1.303, 4.32, 19.665], [1.336, 1.925, 22.087], [1.274, 6.89, 19.91], [1.336, 8.616, 23.608], [8.335, 0.558, 23.562], [4.801, 8.158, 18.316], [9.975, 0.391, 19.472], [10.085, 9.761, 23.186], [3.088, 3.037, 21.801], [10.088, 3.037, 21.8], [8.334, 8.617, 23.605], [4.841, 3.367, 23.612], [2.662, 9.259, 18.521], [10.364, 9.297, 18.279], [4.877, 6.906, 19.969], [3.062, 3.983, 17.922], [4.834, 0.558, 23.558], [10.087, 8.287, 21.796], [3.087, 8.288, 21.796], [1.434, 7.735, 16.036], [8.337, 7.175, 22.08], [3.079, 5.38, 19.464], [8.504, 8.344, 16.147], [4.836, 7.176, 22.081], [3.088, 4.511, 23.188], [1.352, 1.395, 19.786], [1.338, 5.806, 23.556], [6.615, 6.955, 17.968], [6.586, 5.563, 19.459], [9.934, 6.758, 17.926], [5.058, 2.822, 16.012], [1.314, 7.838, 18.07], [6.619, 4.249, 17.818], [8.338, 3.368, 23.612], [8.303, 9.692, 19.692], [10.084, 5.758, 21.6], [4.868, 9.668, 19.685], [8.337, 1.924, 22.088], [3.31, 1.471, 17.781], [1.337, 3.365, 23.615], [3.08, 0.509, 21.601], [6.692, 5.294, 14.892], [3.087, 5.76, 21.601], [10.083, 0.509, 21.602], [3.215, 0.418, 19.461], [4.837, 8.615, 23.609], [6.584, 0.509, 21.601], [8.31, 2.956, 18.226], [4.847, 1.713, 19.915], [1.334, 0.557, 23.56], [6.589, 5.759, 21.598], [6.59, 3.038, 21.798], [3.086, 9.762, 23.186], [6.581, 9.436, 17.875], [4.873, 4.392, 19.652], [6.487, 9.365, 15.633], [7.239, 2.585, 13.872], [3.286, 1.453, 15.456], [6.626, 1.676, 18.009], [3.545, 7.493, 13.775], [8.496, 5.804, 16.28], [6.652, 3.392, 15.298], [2.966, 8.433, 15.258], [3.167, 6.773, 18.017], [6.443, 2.97, 11.901], [5.329, 0.269, 14.263], [2.248, 9.983, 14.912], [4.456, 8.617, 16.325], [1.324, 2.58, 15.978], [9.969, 2.83, 14.772], [10.407, 9.118, 15.015]]}, "structure_after_r2SCAN": {"cell_angstrom": [10.5, 10.5, 29.0], "elements": "O O O O O O O O O O Si O O Si O Si O Si Si Si O O Si O Si Si O O O O O O O O O Si Si Si Si O O O O Si Si Si Si O O O O O O Si O Si Si Si O Si Si O O O Si O O O O O O O Hf O O Hf O O O Hf Hf O Hf O Hf Hf Hf Hf O Hf O O Hf O O O Hf Hf Hf O O O O O O O O O O O O Hf Hf O Hf Hf O O O Hf O O Hf O O O O O Hf O O O O O O Hf O O Hf O O O O Hf O O Ca O Ca O O Ca Ti Ti O Ca O O O O Ca Ca", "tags": "000000101001100110010111001110000001011111110011010100101011101010111111111211222211112211212122112222211112221211221211111121212122122122112222111111111111111111", "positions_angstrom": [[5.554, 1.892, 6.361], [6.562, 4.452, 5.853], [10.26, 9.547, 7.798], [0.335, 1.472, 8.917], [4.855, 10.169, 7.725], [3.696, 0.195, 5.385], [6.61, 1.479, 9.683], [0.95, 10.071, 5.472], [1.325, 8.339, 12.386], [6.982, 8.707, 7.826], [5.445, 3.518, 6.655], [0.986, 6.986, 10.148], [4.476, 1.395, 11.962], [2.313, 3.588, 6.289], [0.058, 5.784, 8.064], [4.343, 6.408, 9.686], [10.245, 3.896, 12.339], [0.138, 5.9, 6.449], [1.889, 1.726, 8.521], [4.574, 7.653, 12.521], [4.656, 7.613, 8.63], [2.967, 5.722, 9.033], [0.904, 6.927, 11.771], [7.873, 3.637, 9.766], [2.177, 0.62, 5.845], [10.296, 10.442, 9.127], [5.252, 4.538, 12.692], [2.133, 0.346, 12.073], [8.324, 2.103, 7.443], [8.821, 9.131, 5.768], [3.919, 3.954, 6.197], [5.776, 3.847, 8.245], [0.394, 7.495, 6.1], [2.238, 0.575, 7.453], [6.264, 9.827, 5.585], [5.334, 0.124, 12.694], [7.304, 8.705, 6.213], [2.921, 1.57, 11.443], [1.292, 5.694, 9.226], [9.621, 5.144, 14.459], [8.687, 0.146, 9.736], [5.806, 5.593, 9.896], [4.012, 6.985, 11.142], [1.228, 4.157, 11.675], [7.601, 5.665, 6.295], [6.919, 4.729, 9.049], [7.184, 0.092, 10.393], [4.717, 9.235, 12.177], [7.612, 5.646, 7.918], [1.747, 5.594, 12.237], [9.173, 5.46, 5.848], [10.262, 10.301, 13.157], [2.057, 3.175, 7.836], [10.387, 9.056, 6.256], [0.475, 9.806, 10.432], [5.102, 0.3, 6.241], [6.36, 5.502, 13.264], [5.566, 8.991, 8.591], [1.0, 4.326, 10.072], [0.821, 9.877, 12.063], [7.716, 2.27, 8.814], [7.103, 7.134, 5.758], [6.056, 7.091, 12.947], [1.957, 2.213, 5.422], [9.339, 5.216, 12.906], [1.336, 4.87, 5.939], [6.156, 9.42, 10.016], [7.783, 5.09, 12.436], [2.257, 2.955, 12.003], [9.87, 6.579, 12.186], [2.858, 1.612, 9.817], [6.856, 0.344, 11.964], [5.016, 2.877, 18.092], [10.054, 1.485, 17.857], [8.448, 4.294, 19.656], [1.473, 7.073, 22.049], [8.468, 6.844, 19.911], [8.379, 3.076, 16.11], [8.473, 5.707, 23.525], [10.223, 4.408, 23.154], [4.975, 1.824, 22.052], [4.975, 5.704, 23.521], [10.207, 5.35, 19.46], [8.478, 1.6, 19.916], [1.396, 2.801, 17.932], [8.489, 8.173, 18.24], [6.721, 9.656, 23.151], [6.726, 4.411, 23.152], [10.213, 4.03, 17.8], [6.705, 0.218, 19.432], [6.722, 8.184, 21.759], [1.426, 4.214, 19.639], [1.472, 1.822, 22.053], [1.407, 6.783, 19.876], [1.472, 8.513, 23.574], [8.471, 0.455, 23.528], [4.913, 8.069, 18.293], [10.102, 0.309, 19.439], [10.221, 9.658, 23.152], [3.224, 2.934, 21.768], [10.223, 2.934, 21.766], [8.47, 8.514, 23.571], [4.976, 3.264, 23.578], [2.814, 9.146, 18.48], [10.52, 9.214, 18.253], [5.011, 6.805, 19.917], [3.189, 3.87, 17.914], [4.97, 0.455, 23.524], [10.223, 8.184, 21.762], [3.223, 8.185, 21.762], [1.528, 7.698, 16.02], [8.472, 7.072, 22.047], [3.21, 5.279, 19.439], [8.617, 8.339, 16.154], [4.972, 7.072, 22.047], [3.224, 4.408, 23.154], [1.484, 1.306, 19.726], [1.474, 5.703, 23.522], [6.775, 6.848, 17.916], [6.718, 5.468, 19.421], [10.057, 6.667, 17.887], [5.156, 2.764, 16.002], [1.446, 7.73, 18.051], [6.747, 4.154, 17.768], [8.474, 3.265, 23.578], [8.439, 9.61, 19.663], [10.22, 5.655, 21.566], [4.994, 9.568, 19.671], [8.473, 1.821, 22.054], [3.483, 1.347, 17.75], [1.472, 3.262, 23.582], [3.215, 0.406, 21.567], [6.715, 5.26, 14.842], [3.223, 5.657, 21.568], [10.219, 0.406, 21.569], [3.353, 0.306, 19.433], [4.972, 8.512, 23.575], [6.72, 0.406, 21.568], [8.439, 2.863, 18.174], [4.984, 1.61, 19.88], [1.47, 0.454, 23.526], [6.725, 5.656, 21.564], [6.726, 2.935, 21.765], [3.221, 9.659, 23.152], [6.688, 9.329, 17.884], [5.01, 4.292, 19.621], [6.609, 9.378, 15.662], [7.21, 2.579, 13.831], [3.419, 1.384, 15.457], [6.762, 1.569, 17.956], [3.576, 7.435, 13.742], [8.528, 5.844, 16.23], [6.736, 3.361, 15.309], [3.075, 8.364, 15.262], [3.286, 6.658, 17.975], [6.427, 2.953, 11.878], [5.378, 0.229, 14.259], [2.378, 9.931, 14.926], [4.601, 8.522, 16.284], [1.466, 2.485, 15.985], [10.155, 2.91, 14.804], [10.544, 9.277, 15.225]]}, "run_times": ["melt and quench of 2 cells with the learned potential PET-MAD, 64 runs (162 atoms): 3,599 to 6,695 s each on 4 vCPUs (AMD EPYC, Intel Xeon).", "r²SCAN relaxation, 128 runs (162 atoms): 122 to 796 s each on 16 vCPUs (AMD EPYC, Intel Xeon).", "HSE06 single point, 4 runs (162 atoms): 448 to 781 s each on 16 vCPUs (AMD EPYC, Intel Xeon)."]}